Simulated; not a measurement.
{"material": "Immm V₃B₄(001) on Pnma Cr₃C₂(001)", "family": "joints between two conductors", "design": {"substrate": "Cr3C2", "film": "V3B4", "fit": 1}, "method": "One abrupt interface between two stoichiometric slabs in vacuum, at 0 K, with the film strained to the substrate. Indices are on the axes of each space group's standard setting. Each crystal was relaxed beforehand in r²SCAN+rVV10 in VASP. The learned potential PET-MAD ranked its faces and endings, and with D3 chose the arrangement, and but for magnetic metals and some other magnets set the film's thinning and inner displacements and each slab's far face, which DFT holds as they are. r²SCAN+rVV10 in our DFT code (PAW, 480 eV, dipole correction) relaxed up to 6 Å on each side of the interface, and the same atoms of each slab alone, for up to three pairs of endings. The values are those of the pair with the highest work of separation less the cost of its two cuts, which is the potential's less what the bare slabs gain in DFT.", "check_against_measurements": {"summary": "The works were compared with published values for 30 pairs. The 6 pairs of solid elements, whose values rest on estimated surface energies, were 0.27 J/m² off (root mean square), but the 24 of a metal on a carbide, nitride or boride, mostly measured as liquid drops and then raised by 28% (the median by which the solid metals' calculated surface energies exceed their liquids' measured surface tensions), were 1.3 J/m² too high on average, and their differences hardly beat predicting none (1.15 against 1.26 J/m²). The work functions of 41 faces, nearly all of elements, were 0.31 eV off, and 0.11 eV too low on average. Works between other compounds, and the distance, are unchecked. About a fifth of the library was added after this comparison: most of its magnets, ordered alloys and semimetals, every crystal of over 24 atoms, and those with Pr, Nd or a noble gas.", "properties": {"work of separation": {"bar": "missed, with an error in a change of 1.18 J/m², against a bar of 0.45 and 1.44 for predicting no change", "least_change_taken_as_resolved": "1.45 J/m²"}, "contact potential": {"bar": "missed, with an error in a change of 0.41 eV, against a bar of 0.30 and 0.82 for predicting no change", "least_change_taken_as_resolved": "0.45 eV"}}}, "warnings": ["Cr₃C₂ is taken to have no magnetic order, and so has no spin here, whether or not r²SCAN would give it a moment.", "Nothing tests how far the two crystals would react in time, or whether this interface could be grown. Other faces, endings or oxygen contents can give very different values."], "substrate": {"formula": "Cr3C2", "space_group": "Pnma", "lattice_lengths_A": [5.432, 2.79, 11.383], "face": "(001)", "cells_in_the_ending": 1, "outer_planes_before_relaxing": "Cr, CrC at 0.4 Å, CrC at 1.8 Å, Cr at 2.2 Å", "on_the_relaxed_bare_face": "each element's outermost atom lies at a depth of 0.0 Å for Cr and 0.4 Å for C", "bare_work_function_eV": 4.79}, "film": {"formula": "V3B4", "space_group": "Immm", "lattice_lengths_A": [2.967, 3.022, 13.148], "face": "(001)", "cells_in_the_ending": 1, "outer_planes_before_relaxing": "V, B at 0.7 Å, B at 1.6 Å, V at 2.5 Å", "on_the_relaxed_bare_face": "each element's outermost atom lies at a depth of 0.0 Å for V and 0.5 Å for B", "note": "The lattice lengths are the unstrained crystal's, and the bare levels the strained film's.", "bare_work_function_eV": 3.89}, "fit": "8 cells of V₃B₄(001) on 5 of Cr₃C₂(001), with [100] along [1-10], in 75.8 Å² and 212 atoms; the film is strained by +3.9% and +1.7% in the plane and −0.8% along its normal", "values": {"work_of_separation_J_per_m2": 4.92, "shortest_distance_across_A": 2.17, "contact_potential_eV": -0.9}, "standard_errors": {}, "definitions": {"work_of_separation_J_per_m2": "The energy to part the interface into two relaxed slabs, with the film still strained.", "shortest_distance_across_A": "The shortest distance between an atom of the substrate and one of the film.", "contact_potential_eV": "The film's work function less the substrate's, on the bare faces that join."}, "search": ["the learned potential PET-MAD, with D3's dispersion, relaxed 32 placings of 2 pairs of endings, and has a work of separation of 5.14 J/m² for this one", "Cr₃C₂ ends, before relaxing and in one cell of its face, in Cr, CrC at 0.4 Å, CrC at 1.8 Å, Cr at 2.2 Å", "V₃B₄ ends, before relaxing and in one cell of its face, in V, B at 0.7 Å, B at 1.6 Å, V at 2.5 Å"], "other_endings": ["in the same DFT with Cr₃C₂ ending in CrC, CrC at 0.9 Å, Cr at 2.3 Å, CrC at 2.7 Å, which ranks 0.85 J/m² behind: contact potential −0.40 eV and work of separation 4.06 J/m², with a bare work function of 4.29 eV for Cr₃C₂ and B–C nearest across (its joined cell's furthest atom, of C, moved 0.69 Å)"], "bonding": "shortest distance across 2.17 Å (V–C, the film's atom first); contacts within 1.17 times their covalent radii and 0.7 Å of both atoms' shortest: V–C 5.3 per nm² at 2.17–2.34 Å, V–Cr 23.8 per nm² at 2.21–2.83 Å, B–Cr 5.3 per nm² at 2.31–2.60 Å", "structure": {"cell_A": [[2.79, 5.432, 0.0], [-11.159, 5.432, 0.0], [0.0, 0.0, 35.84]], "symbols": "C Cr Cr C Cr Cr C C Cr Cr C Cr Cr C Cr Cr C C Cr Cr C Cr Cr C Cr Cr C C Cr Cr C Cr Cr C Cr Cr C C Cr Cr C Cr Cr C Cr Cr C C Cr Cr C Cr Cr C Cr Cr C C Cr Cr C Cr Cr C Cr Cr C C Cr Cr C Cr Cr C Cr Cr C C Cr Cr C Cr Cr C Cr Cr C C Cr Cr C Cr Cr C Cr Cr C C Cr Cr V B B V B B V V B B V B B V V B B V B B V V B B V B B V V B B V B B V V B B V B B V V B B V B B V V B B V B B V V B B V B B V V B B V B B V V B B V B B V V B B V B B V V B B V B B V V B B V B B V V B B V B B V V B B V B B V", "substrate_atoms": 100, "positions_from_the_learned_potential_A": [[-6.28, 8.59, 6.52], [-7.68, 7.23, 6.68], [-7.67, 9.83, 7.07], [-6.28, 5.9, 7.25], [-6.28, 8.24, 8.61], [-7.67, 6.19, 8.83], [-7.67, 9.62, 9.06], [-6.28, 6.76, 10.19], [-9.07, 4.73, 10.41], [-7.67, 8.09, 10.79], [-7.66, 10.29, 11.95], [-6.28, 6.47, 12.24], [-6.28, 9.19, 12.82], [-7.66, 7.59, 13.13], [-10.5, 5.42, 14.27], [-6.25, 7.5, 14.66], [-6.23, 9.52, 14.94], [-7.56, 7.08, 16.03], [-7.63, 9.09, 16.36], [-6.26, 5.53, 16.47], [-6.28, 3.15, 6.52], [-4.89, 7.23, 6.68], [-7.67, 4.4, 7.07], [-3.49, 5.9, 7.25], [-3.49, 8.24, 8.61], [-4.89, 6.19, 8.83], [-7.67, 4.19, 9.06], [-3.49, 6.76, 10.19], [-6.28, 4.73, 10.41], [-4.88, 8.09, 10.79], [-7.68, 4.89, 11.95], [-3.54, 6.46, 12.19], [-6.29, 3.74, 12.77], [-4.91, 7.62, 13.03], [-7.63, 5.39, 14.21], [-3.57, 7.46, 14.55], [-6.3, 4.04, 14.86], [-4.83, 6.79, 15.96], [-4.78, 8.79, 16.34], [-3.38, 5.44, 16.22], [-3.49, 3.15, 6.52], [-2.1, 7.23, 6.68], [-4.88, 4.4, 7.07], [-0.7, 5.9, 7.25], [-3.49, 2.8, 8.61], [-2.1, 6.19, 8.83], [-4.88, 4.19, 9.06], [-0.7, 6.76, 10.19], [-3.49, 4.73, 10.41], [-4.88, 2.66, 10.79], [-4.91, 4.9, 11.94], [-0.69, 6.43, 12.17], [-3.52, 3.73, 12.7], [-2.11, 7.6, 12.94], [-4.91, 5.37, 14.22], [-3.43, 2.03, 14.44], [-3.46, 4.02, 14.69], [-2.1, 6.77, 15.56], [-4.85, 3.34, 15.96], [-0.73, 5.57, 16.1], [-9.07, 8.59, 6.52], [0.69, 1.8, 6.68], [0.69, 4.4, 7.07], [-9.07, 5.9, 7.25], [-9.07, 8.24, 8.61], [-10.46, 6.19, 8.83], [0.7, 4.19, 9.06], [-9.07, 6.76, 10.19], [2.09, 4.73, 10.41], [0.7, 2.66, 10.79], [0.72, 4.86, 11.93], [-9.06, 6.45, 12.25], [-9.04, 9.14, 12.79], [0.71, 2.14, 13.08], [0.7, 5.33, 14.07], [-9.04, 7.49, 14.65], [-9.07, 9.48, 14.89], [0.61, 1.33, 15.9], [0.63, 3.39, 16.13], [-8.9, 5.7, 16.26], [-0.7, 3.15, 6.52], [-2.1, 1.8, 6.68], [-2.1, 4.4, 7.07], [-0.7, 0.46, 7.25], [-0.7, 2.8, 8.61], [0.69, 6.19, 8.83], [-2.09, 4.19, 9.06], [-0.7, 1.32, 10.19], [-0.7, 4.73, 10.41], [-2.09, 2.66, 10.79], [-2.09, 4.87, 11.91], [-0.65, 0.99, 12.21], [-0.68, 3.67, 12.72], [-2.07, 2.15, 12.96], [-2.1, 5.41, 14.0], [-0.76, 1.99, 14.57], [-0.72, 4.03, 14.72], [-2.21, 1.59, 15.96], [-2.1, 3.51, 16.03], [1.76, 5.55, 16.32], [0.89, 5.53, 29.32], [-2.6, 2.14, 28.82], [-0.51, 6.21, 27.87], [-1.2, 1.46, 26.98], [-0.51, 6.21, 26.14], [-2.6, 2.14, 25.22], [-0.51, 2.82, 24.57], [0.19, 0.78, 22.92], [-0.51, 2.82, 22.28], [-1.2, 1.46, 21.34], [-0.5, 6.21, 20.48], [-1.17, 1.46, 19.6], [-0.45, 2.81, 18.72], [-2.59, 2.05, 18.0], [-7.48, 9.61, 29.32], [0.19, 0.78, 28.82], [2.28, 4.85, 27.87], [-9.57, 5.53, 26.98], [2.28, 4.85, 26.14], [0.19, 0.78, 25.22], [-8.88, 6.89, 24.57], [-8.18, 4.85, 22.92], [-8.87, 6.89, 22.3], [-9.58, 5.53, 21.39], [2.3, 4.86, 20.51], [-9.58, 5.52, 19.7], [-8.86, 6.87, 18.84], [0.31, 0.79, 18.06], [-4.69, 8.25, 29.32], [-8.18, 4.85, 28.82], [-6.09, 8.93, 27.87], [-6.78, 4.17, 26.98], [-6.09, 8.93, 26.14], [-8.18, 4.85, 25.22], [-6.09, 5.53, 24.57], [-5.39, 3.5, 22.92], [-6.08, 5.53, 22.3], [-6.78, 4.17, 21.38], [-6.1, 8.91, 20.54], [-6.79, 4.17, 19.69], [-6.13, 5.54, 18.75], [-8.2, 4.82, 18.23], [-1.9, 6.89, 29.32], [-5.39, 3.5, 28.82], [-3.3, 7.57, 27.87], [-3.99, 2.82, 26.98], [-3.3, 7.57, 26.14], [-5.39, 3.5, 25.22], [-3.3, 4.18, 24.57], [-2.6, 2.14, 22.92], [-3.29, 4.17, 22.27], [-3.99, 2.82, 21.34], [-3.3, 7.58, 20.52], [-3.97, 2.82, 19.59], [-3.31, 4.19, 18.62], [-5.44, 3.54, 18.12], [-0.51, 2.82, 29.32], [-1.2, 4.85, 28.82], [-1.9, 3.5, 27.87], [0.19, 4.17, 26.98], [-1.9, 3.5, 26.14], [-1.2, 4.85, 25.22], [0.89, 5.53, 24.57], [1.59, 3.5, 22.92], [0.89, 5.54, 22.28], [0.19, 4.18, 21.36], [-1.9, 3.49, 20.47], [0.23, 4.17, 19.64], [0.97, 5.52, 18.7], [-1.21, 4.82, 18.14], [-8.87, 6.89, 29.32], [1.59, 3.5, 28.82], [0.89, 2.14, 27.87], [-8.18, 8.25, 26.98], [0.89, 2.14, 26.14], [1.59, 3.5, 25.22], [-7.48, 9.61, 24.57], [-6.78, 7.57, 22.92], [-7.48, 9.61, 22.31], [-8.18, 8.25, 21.39], [0.9, 2.14, 20.53], [-8.15, 8.23, 19.68], [-7.46, 9.58, 18.76], [1.65, 3.49, 18.18], [-6.09, 5.53, 29.32], [-6.78, 7.57, 28.82], [-7.48, 6.21, 27.87], [-5.39, 6.89, 26.98], [-7.48, 6.21, 26.14], [-6.78, 7.57, 25.22], [-4.69, 8.25, 24.57], [-3.99, 6.21, 22.92], [-4.69, 8.25, 22.3], [-5.39, 6.89, 21.37], [-7.48, 6.21, 20.55], [-5.44, 6.91, 19.66], [-4.73, 8.27, 18.74], [-6.86, 7.5, 18.05], [-3.3, 4.18, 29.32], [-3.99, 6.21, 28.82], [-4.69, 4.85, 27.87], [-2.6, 5.53, 26.98], [-4.69, 4.85, 26.14], [-3.99, 6.21, 25.22], [-1.9, 6.89, 24.57], [-1.2, 4.85, 22.92], [-1.9, 6.89, 22.27], [-2.6, 5.53, 21.35], [-4.69, 4.87, 20.5], [-2.65, 5.55, 19.61], [-1.92, 6.9, 18.76], [-4.1, 6.31, 18.1]], "relaxed_positions_A": [[-6.28, 8.59, 6.52], [-7.68, 7.23, 6.68], [-7.67, 9.83, 7.07], [-6.28, 5.9, 7.25], [-6.28, 8.24, 8.61], [-7.67, 6.19, 8.83], [-7.67, 9.62, 9.06], [-6.28, 6.76, 10.19], [-9.07, 4.73, 10.41], [-7.67, 8.09, 10.79], [-7.66, 10.31, 11.94], [-6.29, 6.48, 12.23], [-6.27, 9.21, 12.82], [-7.66, 7.61, 13.11], [-10.47, 5.41, 14.27], [-6.24, 7.49, 14.64], [-6.26, 9.49, 14.93], [-7.57, 7.03, 16.01], [-7.65, 9.04, 16.33], [-6.26, 5.53, 16.45], [-6.28, 3.15, 6.52], [-4.89, 7.23, 6.68], [-7.67, 4.4, 7.07], [-3.49, 5.9, 7.25], [-3.49, 8.24, 8.61], [-4.89, 6.19, 8.83], [-7.67, 4.19, 9.06], [-3.49, 6.76, 10.19], [-6.28, 4.73, 10.41], [-4.88, 8.09, 10.79], [-7.68, 4.9, 11.94], [-3.53, 6.46, 12.2], [-6.29, 3.76, 12.77], [-4.91, 7.64, 13.03], [-7.65, 5.37, 14.26], [-3.55, 7.45, 14.53], [-6.3, 4.02, 14.87], [-4.84, 6.79, 15.94], [-4.81, 8.79, 16.32], [-3.41, 5.42, 16.25], [-3.49, 3.15, 6.52], [-2.1, 7.23, 6.68], [-4.88, 4.4, 7.07], [-0.7, 5.9, 7.25], [-3.49, 2.8, 8.61], [-2.1, 6.19, 8.83], [-4.88, 4.19, 9.06], [-0.7, 6.76, 10.19], [-3.49, 4.73, 10.41], [-4.88, 2.66, 10.79], [-4.91, 4.92, 11.94], [-0.71, 6.43, 12.19], [-3.52, 3.73, 12.71], [-2.12, 7.62, 12.96], [-4.91, 5.35, 14.22], [-3.44, 2.02, 14.46], [-3.48, 4.01, 14.71], [-2.1, 6.72, 15.58], [-4.88, 3.3, 15.98], [-0.7, 5.56, 16.12], [-9.07, 8.59, 6.52], [0.69, 1.8, 6.68], [0.69, 4.4, 7.07], [-9.07, 5.9, 7.25], [-9.07, 8.24, 8.61], [-10.46, 6.19, 8.83], [0.7, 4.19, 9.06], [-9.07, 6.76, 10.19], [2.09, 4.73, 10.41], [0.7, 2.66, 10.79], [0.72, 4.87, 11.92], [-9.05, 6.46, 12.24], [-9.05, 9.18, 12.79], [0.72, 2.16, 13.08], [0.7, 5.36, 14.09], [-9.04, 7.5, 14.61], [-9.07, 9.47, 14.88], [0.63, 1.4, 15.88], [0.64, 3.43, 16.14], [-8.97, 5.69, 16.26], [-0.7, 3.15, 6.52], [-2.1, 1.8, 6.68], [-2.1, 4.4, 7.07], [-0.7, 0.46, 7.25], [-0.7, 2.8, 8.61], [0.69, 6.19, 8.83], [-2.09, 4.19, 9.06], [-0.7, 1.32, 10.19], [-0.7, 4.73, 10.41], [-2.09, 2.66, 10.79], [-2.1, 4.87, 11.92], [-0.66, 1.01, 12.21], [-0.68, 3.71, 12.72], [-2.08, 2.17, 12.97], [-2.1, 5.38, 14.03], [-0.75, 2.02, 14.54], [-0.73, 4.03, 14.73], [-2.17, 1.58, 15.96], [-2.11, 3.52, 16.04], [1.86, 5.58, 16.29], [0.88, 5.55, 29.36], [-2.61, 2.16, 28.87], [-0.52, 6.23, 27.92], [-1.21, 1.48, 27.03], [-0.52, 6.23, 26.19], [-2.61, 2.16, 25.27], [-0.52, 2.83, 24.62], [0.18, 0.8, 22.97], [-0.52, 2.84, 22.31], [-1.21, 1.48, 21.38], [-0.51, 6.23, 20.52], [-1.18, 1.47, 19.63], [-0.49, 2.83, 18.75], [-2.57, 2.08, 18.03], [-7.49, 9.63, 29.36], [0.18, 0.8, 28.87], [2.27, 4.87, 27.92], [-9.58, 5.55, 27.03], [2.27, 4.87, 26.19], [0.18, 0.8, 25.27], [-8.89, 6.91, 24.62], [-8.19, 4.87, 22.97], [-8.89, 6.91, 22.34], [-9.59, 5.54, 21.43], [2.29, 4.87, 20.56], [-9.6, 5.53, 19.72], [-8.87, 6.88, 18.85], [0.29, 0.8, 18.11], [-4.7, 8.27, 29.36], [-8.19, 4.87, 28.87], [-6.1, 8.95, 27.92], [-6.79, 4.19, 27.03], [-6.1, 8.95, 26.19], [-8.19, 4.87, 25.27], [-6.1, 5.55, 24.62], [-5.4, 3.51, 22.97], [-6.09, 5.55, 22.33], [-6.79, 4.19, 21.42], [-6.12, 8.94, 20.57], [-6.8, 4.19, 19.71], [-6.14, 5.56, 18.76], [-8.21, 4.84, 18.23], [-1.91, 6.91, 29.36], [-5.4, 3.51, 28.87], [-3.31, 7.59, 27.92], [-4.0, 2.83, 27.03], [-3.31, 7.59, 26.19], [-5.4, 3.51, 25.27], [-3.31, 4.19, 24.62], [-2.61, 2.16, 22.97], [-3.3, 4.19, 22.31], [-4.0, 2.85, 21.37], [-3.3, 7.59, 20.55], [-3.98, 2.85, 19.61], [-3.31, 4.22, 18.64], [-5.46, 3.58, 18.13], [-0.52, 2.84, 29.36], [-1.21, 4.87, 28.87], [-1.91, 3.51, 27.92], [0.18, 4.19, 27.03], [-1.91, 3.51, 26.19], [-1.21, 4.87, 25.27], [0.88, 5.55, 24.62], [1.58, 3.51, 22.97], [0.88, 5.56, 22.31], [0.18, 4.19, 21.4], [-1.92, 3.51, 20.51], [0.22, 4.19, 19.67], [0.95, 5.53, 18.73], [-1.21, 4.85, 18.17], [-8.88, 6.91, 29.36], [1.58, 3.51, 28.87], [0.88, 2.16, 27.92], [-8.19, 8.27, 27.03], [0.88, 2.15, 26.19], [1.58, 3.51, 25.27], [-7.49, 9.62, 24.62], [-6.79, 7.59, 22.97], [-7.49, 9.62, 22.34], [-8.19, 8.26, 21.42], [0.88, 2.15, 20.56], [-8.16, 8.25, 19.71], [-7.48, 9.6, 18.77], [1.63, 3.5, 18.19], [-6.1, 5.55, 29.36], [-6.79, 7.59, 28.87], [-7.49, 6.23, 27.92], [-5.4, 6.91, 27.03], [-7.49, 6.23, 26.19], [-6.79, 7.59, 25.27], [-4.7, 8.27, 24.62], [-4.0, 6.23, 22.97], [-4.7, 8.26, 22.33], [-5.4, 6.91, 21.4], [-7.49, 6.22, 20.58], [-5.44, 6.93, 19.68], [-4.75, 8.3, 18.75], [-6.89, 7.52, 18.07], [-3.31, 4.19, 29.36], [-4.0, 6.23, 28.87], [-4.7, 4.87, 27.92], [-2.61, 5.55, 27.03], [-4.7, 4.87, 26.19], [-4.0, 6.23, 25.27], [-1.91, 6.91, 24.62], [-1.21, 4.87, 22.97], [-1.9, 6.91, 22.3], [-2.61, 5.55, 21.38], [-4.69, 4.89, 20.53], [-2.64, 5.58, 19.64], [-1.92, 6.93, 18.77], [-4.13, 6.34, 18.12]], "largest_force_eV_per_A": 0.022}, "run_times": ["structure search with the learned potential PET-MAD and D3 (212 atoms): 240 s on 16 vCPUs (Intel Xeon).", "r²SCAN+rVV10 relaxation of a slab in our DFT code, 5 runs (100 to 212 atoms): 153 to 1,750 s each on 16 vCPUs (Intel Xeon).", "r²SCAN+rVV10 single point of a slab in our DFT code, 2 runs (212 atoms): 256 to 323 s each on 60 vCPUs (AMD EPYC).", "r²SCAN+rVV10 single point of a slab in our DFT code, 3 runs (100 to 112 atoms): 164 to 240 s each on 16 vCPUs (Intel Xeon)."]}